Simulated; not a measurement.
{"formula": "SnSi2Te6", "space_group": "C2/c", "property": "Mössbauer parameters", "of": {"nucleus": "119Sn"}, "method": {"name": "r²SCAN+rVV10", "program": "dft", "known_error": "In our tests its isomer shifts missed 27 measured ones by 0.12 mm/s on average, and its splittings were typically a quarter off, and too large for tin(II)."}, "notes": ["The parameters are for atoms at rest. Velocities are for the γ ray of 23.87 keV. The splitting has the sign of eQVzz, for the excited level's tabulated quadrupole moment Q of −132 mb (Stone, IAEA, INDC(NDS)-0833, 2021).", "The isomer shift is against CaSnO₃ or SnO₂, from the density at the nucleus by a straight line that is fitted to the measured shifts of 27 sites. How well it ranks similar crystals hasn't been tested.", "Spin–orbit coupling is left out, which can move the gradients at and beside Sn and Te. In our tests it moved some heavy elements' by next to nothing, and Bi's in Bi₂Se₃ by over half."], "caution": "The crystal's structure or ground state is in some doubt; see the notes after the results.", "structure": {"cell": {"a": 13.295, "b": 12.518, "c": 7.214, "beta": 104.18}, "sites": [["Sn", "4e", 0, 0.128, 0.25], ["Si", "8f", 0.193, 0.441, 0.2227], ["Te", "8f", 0.1131, 0.0662, 0.6714], ["Te", "8f", 0.1253, 0.3941, 0.5152], ["Te", "8f", 0.146, 0.2782, 0.003]], "relaxed_in": "r²SCAN+rVV10", "starting_structure": "a calculated one from the Alexandria database"}, "values": {"sites": {"Sn": {"isomer_shift_mm_per_s": 3.43, "quadrupole_splitting_mm_per_s": 0.61, "Vzz_1e21_V_per_m2": -7.35, "asymmetry": 0.18, "Vzz_axis": "along b"}}}, "ground_state": {"method": "r²SCAN+rVV10", "program": "dft", "energy_above_hull_meV_per_atom": 102, "magnetic_order": "none"}, "notes_on_the_results": {"notes": ["By Löwdin's projections, Sn's valence shell holds 1.87 s and 1.99 p electrons, of which the p orbital along the axis of Vzz holds 0.71 electrons, and the two across it 0.64 each on average. These counts move charge from anions to cations, so they compare only between sites with like neighbours, and to about 0.03 electron. In our tests an imbalance of under 0.2 electron followed the gradient poorly. In a few test crystals an s electron was worth about +3.6 mm/s of shift, and a p electron −0.4.", "The remaining notes are on the crystal's structure and ground state.", "In r²SCAN+rVV10, a gap as narrow as this crystal's is often half the real one, or less."]}, "run_times": {"this_property": ["r²SCAN+rVV10 single point with electric field gradients (18 atoms, 75 k-points): 14 s on 16 vCPUs (AMD EPYC).", "r²SCAN+rVV10 single point (18 atoms, 75 k-points): 20 s on 16 vCPUs (AMD EPYC).", "Together these used 9.1 vCPU-minutes."]}}